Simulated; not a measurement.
{"formula": "RhSb2", "space_group": "P2_1/c", "property": "Seebeck coefficient against doping and temperature", "of": {"carriers": "electrons"}, "method": {"name": "Boltzmann equation at a constant relaxation time, on HSE06's bands with spin–orbit coupling, as our own script fitted them to its levels and r²SCAN's", "program": "The DFT code and BoltzTraP2 26.3.1", "known_error": "In our tests on five undoped semimetals at 300 K, it had the wrong sign in two, and missed the measured coefficients by 8 to 79 μV/K, while it gave another, Fe₂VAl, a false gap of about 1 eV. In later tests with the DFT code on ScAs and WSi₂, whose bands overlap by over 1 eV, it had the right signs, and missed their small coefficients by up to 7 μV/K. In our tests on 16 doped crystals with gaps under 1 eV in r²SCAN, it missed 66 measured coefficients by 20 μV/K in the median, and nine in ten by under 70."}, "notes": ["BoltzTraP2 interpolated the bands from 592 k-points that symmetry leaves distinct, and misses further points near the edges by about 3 meV.", "In an intermetallic compound of a transition metal, HSE06 can make the gap far too wide.", "The undoped values hang on the gap, and the coefficient above all on the assumption that electrons and holes have the same relaxation time.", "Each mass is that of one parabolic band with as many electrons and the same conductivity or Seebeck coefficient. Those are of the electrons alone, and count the undoped crystal's own among them.", "The values without an axis are for grains of all orientations side by side. In so low a symmetry the axes are the conductivity's principal ones, which are found anew at each doping and temperature.", "While one sign of carrier conducts, the coefficient depends on how the relaxation time changes with energy, and not on its length. The second set of values has scattering in proportion to the density of states, which in doped crystals missed measurements by more, nearly always falling short, and sometimes had the wrong sign.", "Doping only moves the Fermi level in the static crystal's bands, which is crude at 10²¹ per cm³. Phonon drag and polarons are left out, and whether the crystal can be so doped or so heated isn't calculated."], "caution": "Some of these results are doubtful; see the notes after them.", "values": {"net_doping_per_cm3": [1e+18, 1e+19, 1e+20, 1e+21], "seebeck_coefficient_microvolt_per_K": {"300 K": [-168, -251, -142, -65], "600 K": [16, -101, -236, -109], "900 K": [16, -12, -193, -139]}, "seebeck_coefficient_with_scattering_by_density_of_states_microvolt_per_K": {"300 K": [-144, -160, -31, -40], "600 K": [52, -13, -97, -68], "900 K": [59, 46, -59, -91]}, "seebeck_coefficient_by_axis_microvolt_per_K": {"best conducting": {"300 K": [-248, -235, -117, -73], "600 K": [-2, -116, -231, -119], "900 K": [-24, -53, -222, -146]}, "second": {"300 K": [-115, -298, -176, -49], "600 K": [-56, -162, -242, -89], "900 K": [-5, -33, -183, -118]}, "third": {"300 K": [18, -251, -162, -63], "600 K": [142, 30, -242, -112], "900 K": [121, 97, -129, -146]}}, "conductivity_over_relaxation_time_1e18_per_ohm_m_s": {"300 K": [0.13, 0.69, 6.4, 56], "600 K": [1.6, 1.6, 6.2, 54], "900 K": [5.6, 5.6, 7.7, 53]}, "conductivity_over_relaxation_time_by_axis_1e18_per_ohm_m_s": {"best conducting": {"300 K": [0.22, 1.3, 11, 92], "600 K": [2.3, 2.4, 9.2, 91], "900 K": [7.7, 7.7, 11, 89]}, "second": {"300 K": [0.099, 0.47, 6.2, 47], "600 K": [1.4, 1.5, 6.6, 45], "900 K": [5.1, 5.1, 7.5, 43]}, "third": {"300 K": [0.067, 0.26, 2.6, 28], "600 K": [1.1, 0.99, 2.8, 27], "900 K": [4.0, 3.9, 4.2, 27]}}, "undoped_seebeck_coefficient_microvolt_per_K": {"300 K": 60, "600 K": 29, "900 K": 19}, "undoped_seebeck_coefficient_with_scattering_by_density_of_states_microvolt_per_K": {"300 K": 26, "600 K": 59, "900 K": 60}, "undoped_seebeck_coefficient_by_axis_microvolt_per_K": {"best conducting": {"300 K": 19, "600 K": 12, "900 K": -21}, "second": {"300 K": -19, "600 K": -43, "900 K": -2}, "third": {"300 K": 240, "600 K": 152, "900 K": 123}}, "undoped_conductivity_over_relaxation_time_1e18_per_ohm_m_s": {"300 K": 0.12, "600 K": 1.6, "900 K": 5.6}, "undoped_conductivity_over_relaxation_time_by_axis_1e18_per_ohm_m_s": {"best conducting": {"300 K": 0.18, "600 K": 2.3, "900 K": 7.7}, "second": {"300 K": 0.091, "600 K": 1.4, "900 K": 5.1}, "third": {"300 K": 0.08, "600 K": 1.1, "900 K": 4.0}}, "undoped_carriers_of_each_sign_per_cm3": {"300 K": 7.2e+17, "600 K": 1.1e+19, "900 K": 4.2e+19}, "fermi_level_above_the_conduction_band_bottom_eV": {"300 K": [-0.05, 0.01, 0.1, 0.27], "600 K": [-0.07, -0.05, 0.06, 0.25], "900 K": [-0.08, -0.07, 0.0, 0.23]}, "conductivity_mass_in_electron_masses": {"300 K": [0.41, 0.41, 0.44, 0.51], "600 K": [0.45, 0.45, 0.47, 0.52], "900 K": [0.49, 0.49, 0.5, 0.54]}, "seebeck_mass_in_electron_masses": {"300 K": [0.67, 0.72, 1.2, 2.2], "600 K": [1.3, 1.3, 1.5, 2.0], "900 K": [1.7, 1.7, 1.7, 1.8]}, "highest_power_factor_over_relaxation_time_1e10_W_per_m_K2_s": {"300 K": 24, "600 K": 66, "900 K": 100}, "doping_at_that_power_factor_per_cm3": {"300 K": 8e+20, "600 K": 8e+20, "900 K": 9e+20}, "seebeck_coefficient_at_that_power_factor_microvolt_per_K": {"300 K": -71, "600 K": -123, "900 K": -146}, "with_a_coefficient_of_at_least_100_microvolt_per_K": {"highest_power_factor_over_relaxation_time_1e10_W_per_m_K2_s": {"300 K": 20}, "doping_at_that_power_factor_per_cm3": {"300 K": 3e+20}, "seebeck_coefficient_at_that_power_factor_microvolt_per_K": {"300 K": -101}}, "gap_of_these_bands_eV": 0.14}, "structure": {"cell": {"a": 6.661, "b": 6.606, "c": 6.738, "beta": 116.21}, "sites": [["Rh", "4e", 0.2288, -0.0001, 0.2133], ["Sb", "4e", 0.1552, 0.1378, 0.8252], ["Sb", "4e", 0.349, 0.6357, 0.1274]], "relaxed_in": "r²SCAN", "starting_structure": "a measured one from the Crystallography Open Database"}, "ground_state": {"method": "r²SCAN", "program": "dft", "energy_above_hull_meV_per_atom": 0, "magnetic_order": "none"}, "notes_on_the_results": {"notes": ["The bands are r²SCAN's, corrected by a fit to HSE06's own levels at 51 k-points. Near the edges the fit misses a point that is left out of it by about 6 meV, on average.", "The bands have a gap of 0.14 eV, against a gap of 0.07 eV in r²SCAN with spin–orbit coupling. A narrow gap or an overlap can change much with the method, and these results with it. HSE06 was made self-consistent on a thin k-mesh, which can widen a narrow gap by about 0.05 eV.", "Within 0.3 eV of their bottom, the conduction bands have minima at the zone-boundary point k = (0.5, 0, 0) (one valley), at a point near k = (0.22, 0.45, 0.23) (2 valleys, 0.10 eV higher), at the zone-boundary point k = (0.5, 0.5, −0.5) (one valley, 0.13 eV higher), at a point near k = (0.23, 0.5, 0.25) (2 valleys, 0.15 eV higher) and further off at other points. Here k is in the reciprocal axes of the conventional cell. Valleys with a barrier of under 15 meV between them count as one.", "The undoped crystal's own electrons and holes change the coefficient by 10 μV/K or more up to 10¹⁸ per cm³ at 300 K, up to 10²⁰ at 600 K and up to 10²⁰ at 900 K, and the second set's often at heavier doping and lower temperature too. Those values, of which some even have their sign reversed, hang on the gap, and on giving electrons and holes the same relaxation time.", "The highest power factor is sought among the dopings of 10¹⁷ to 10²¹ per cm³ that give the coefficient the carriers' own sign, and leave the Fermi level within 0.5 eV of the gap. At 300 K its coefficient is under 100 μV/K in size, so the carriers' own conduction of heat would leave a poor thermoelectric.", "The remaining notes are on the crystal's structure and ground state.", "In r²SCAN, a gap as narrow as this crystal's is often half the real one, or less."]}, "run_times": {"this_property": ["r²SCAN+SOC single point with band energies, 14 runs (12 atoms, 72 k-points): from 20 s (bands at 9 k-points) to 55 s (bands at 72 k-points) on 16 vCPUs (AMD EPYC), summing to 8.8 min.", "Gaussian-process model of a hybrid's correction to the bands, 4 runs: 3 s each on 4 vCPUs (AMD EPYC), summing to 12 s.", "HSE06+SOC single point with band energies, 6 runs (12 atoms, 20 k-points, light settings): from 1.8 min to 2.8 min (both of those: bands at 6 k-points) on 32 vCPUs (AMD EPYC), summing to 13 min.", "BoltzTraP2, band interpolation and Boltzmann transport (12 atoms, 8 bands, 592 irreducible k-points): 30 s on 4 vCPUs (AMD EPYC).", "BoltzTraP2, band interpolation and search for valleys (12 atoms, 8 bands, 592 irreducible k-points): 21 s on 4 vCPUs (AMD EPYC).", "Together these used 9.2 vCPU-hours."]}}